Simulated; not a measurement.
{"material": "amorphous Zn₈₀Ge₂₀ oxide", "nominal_atomic_percent": {"Ge": 9.09, "O": 54.55, "Zn": 36.36}, "how_its_cells_were_made": "The learned potential PET-MAD-S 1.6 cooled 6 melts of about 99 atoms (starting temperature 2900 to 3500 K) at 64 to 76 K/ps, with its pressure corrected to DFT's, to 45% of their starting temperature, and then to 300 K in a few ps. VASP, in r²SCAN+rVV10 without spin, then relaxed each glass's atoms and volume at 0 K. Springs kept the hot anions from pairing. So fast a quench leaves more disorder than a real glass has, and the composition may really crystallise or unmix.", "cell": "Number 1 of 6. One cell's values scatter about the glass's.", "atoms_in_the_cell": {"Ge": 9, "O": 54, "Zn": 36}, "structure": {"method": "A learned potential's quench, last relaxed in r²SCAN+rVV10 by our DFT code.", "cubic_cell_side_angstrom": 10.806, "positions_angstrom": {"Ge": [[10.2, 8.39, 5.08], [5.76, 10.68, 10.67], [6.68, 6.94, 2.58], [4.61, 3.49, 7.16], [7.6, 7.88, 8.5], [1.89, 4.13, 5.98], [7.79, 4.15, 3.59], [1.49, 5.03, 1.36], [2.37, 8.79, 4.66]], "O": [[5.65, 4.65, 10.65], [2.85, 5.18, 2.52], [9.19, 7.01, 4.86], [2.08, 0.63, 0.52], [7.43, 3.76, 1.93], [0.6, 5.77, 8.95], [8.73, 4.8, 9.78], [9.94, 0.08, 8.65], [9.34, 1.44, 0.77], [9.07, 7.9, 9.63], [7.28, 3.05, 4.82], [9.59, 9.99, 4.88], [9.92, 9.19, 1.54], [7.65, 9.4, 7.65], [0.58, 2.72, 9.67], [6.28, 7.45, 9.51], [2.1, 0.24, 8.34], [4.06, 3.01, 8.83], [2.6, 5.04, 10.77], [8.05, 6.6, 7.38], [1.41, 8.54, 9.03], [3.48, 6.22, 8.48], [4.82, 9.94, 1.22], [4.51, 1.86, 6.51], [2.2, 10.49, 5.21], [5.62, 1.52, 0.58], [7.61, 0.95, 6.39], [2.67, 8.02, 6.23], [7.4, 10.12, 10.76], [5.93, 4.55, 7.6], [0.84, 8.23, 3.94], [5.12, 6.76, 1.81], [3.87, 1.84, 3.14], [0.21, 6.2, 1.17], [6.94, 5.71, 3.87], [1.01, 3.4, 1.76], [2.28, 8.15, 0.69], [9.33, 4.14, 7.03], [1.69, 3.27, 7.45], [9.52, 4.34, 3.87], [1.0, 5.63, 5.85], [3.66, 4.58, 6.07], [3.71, 8.58, 3.63], [1.57, 3.14, 4.6], [7.61, 0.6, 2.86], [5.59, 7.41, 6.0], [10.42, 1.44, 6.35], [0.11, 1.12, 3.08], [6.77, 8.45, 3.41], [5.06, 10.66, 9.06], [7.24, 1.87, 9.07], [0.04, 8.45, 6.75], [7.89, 6.77, 1.33], [5.4, 10.68, 4.5]], "Zn": [[9.15, 10.6, 6.77], [2.81, 3.34, 3.12], [6.93, 1.1, 4.63], [4.07, 6.64, 6.72], [8.39, 8.56, 0.62], [3.61, 0.9, 1.56], [3.86, 8.23, 1.72], [7.5, 5.05, 0.42], [5.83, 2.87, 9.9], [5.35, 8.86, 4.91], [6.16, 10.18, 2.69], [10.33, 4.02, 8.73], [6.65, 0.35, 7.92], [1.97, 9.49, 7.33], [0.61, 8.11, 1.74], [1.98, 9.91, 10.28], [0.47, 1.79, 0.61], [4.32, 5.15, 1.12], [9.99, 6.24, 10.24], [0.97, 6.82, 7.4], [2.25, 6.9, 9.85], [8.73, 2.5, 6.27], [9.49, 0.05, 2.37], [2.2, 3.88, 9.24], [3.82, 0.95, 4.85], [10.71, 2.95, 3.38], [0.57, 1.48, 8.07], [9.9, 5.31, 5.55], [5.23, 5.9, 9.17], [7.78, 4.78, 8.05], [3.73, 1.11, 8.3], [7.53, 1.9, 1.41], [8.7, 0.87, 9.88], [10.37, 9.08, 8.84], [7.34, 6.88, 5.59], [0.44, 0.61, 4.86]]}}, "density": {"method": "The volume that VASP's r²SCAN+rVV10 gave after the learned potential's quench.", "known_error": "It was 4% from the measured density (root mean square) in 45 oxide glasses and dense films.", "g_per_cm3": 5.1}, "thermal_conductivity": {"method": "Calculated by the harmonic theory of Allen and Feldman, in r²SCAN+rVV10 without spin, by our plane-wave PAW DFT code. That relaxed the cell's atoms again at its volume, to 0.003 eV/Å, and found its force constants by perturbation theory, at 500 eV and Γ. They were interpolated to 4×4×4 wavevectors, with the long-ranged forces of the Born charges. A mode's diffusivity sums its couplings to the others by the heat flux, and we gave that sum's delta function a Gaussian's standard deviation of 0.93 meV, which is four spacings of the lower half of the modes. The modes have Bose–Einstein statistics, and the structure is frozen at every temperature. Anharmonicity, the long free paths of sound waves, any electrons' heat and a film's interfaces are left out.", "known_error": "It usually reads low, and it failed its check on films. For about 55 bulk oxide glasses at room temperature, it gave a median 0.8 of the measured value, and 0.65 to 1.1 for eight in ten. About a quarter of those were measured as diffusivities, which we multiplied by our own heat capacities. For 19 oxide and nitride films the median was 0.8 too, but that range was 0.5 to 1.6, and it predicted the changes between one laboratory's films no better than assuming none. In–Zn and In–Ga–Zn oxides read 0.45 to 0.75, and no oxide of Hf or Zr could be checked. Other temperatures are nearly unchecked, and the cold values can be much lower still, as Si₃N₄'s was at 100 K.", "at_300_k_w_per_m_k": 0.639, "along_x_y_and_z_at_300_k_w_per_m_k": [0.637, 0.664, 0.615], "by_temperature_w_per_m_k": {"100 K": 0.413, "150 K": 0.511, "200 K": 0.572, "250 K": 0.612, "300 K": 0.639, "400 K": 0.672, "500 K": 0.689, "600 K": 0.7}}, "dielectric_response": {"method": "Perturbation theory in r²SCAN+rVV10 by our DFT code, on a shifted 2×2×2 mesh, with the ions' part from the harmonic modes at Γ. One soft mode can dominate that part in a cell.", "known_error": "These weren't themselves checked against measurements. In 356 oxide cells both constants were a median 2% above those of a method in VASP, whose static constant erred by about 25% against measured oxides. That one was 1.6 to 1.8 times too high for five of nine films with much La or Zr, and only 0.4 to 0.6 of the four highest measured constants, those of Nb₂O₅, SrTa₂O₆, LaLuO₃ and a bismuth borate.", "electronic_dielectric_constant": 3.76, "static_dielectric_constant": 13.0, "mean_born_charges_e": {"Ge": 3.16, "O": -1.91, "Zn": 2.08}}, "run_times": ["r²SCAN+rVV10 relaxation, perturbation theory with a field and Allen–Feldman sums in our DFT code (99 atoms): 636 s on 16 vCPUs (AMD EPYC)."]}